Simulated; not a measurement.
{"formula": "W2SeS3", "space_group": "Pm", "property": "Raman spectrum", "method": {"name": "harmonic modes at Γ, from force constants by displacements in r²SCAN+rVV10, and Born charges and Raman tensors by perturbation theory in r²SCAN, with Placzek's formula for a powder's areas at 532 nm and 300 K, off resonance", "program": "The DFT code, with our own scripts for the modes, their symmetries and their areas", "known_error": "In our tests on 40 insulators, half of 110 measured Raman lines were met within 1.4%, and nine in ten within 7%; the line of largest area was the one that is measured strongest in 8 of 10 crystals (whose spectra we took from memory), and no efficiency was set against a measured one."}, "notes": ["Strongest means of largest area. Widths aren't calculated, and a narrow line may stand taller.", "Only a few kinds of bond are examined in naming a mode's motion, so it may also stretch others.", "Polar modes are given at their transverse frequencies, with only the Raman area that is scattered within about 15 cm⁻¹ of those. Their longitudinal and oblique waves scatter at other frequencies, and are left out of the lines, the total and the shares.", "The values leave out spin–orbit coupling.", "The remaining notes are on the crystal's structure and ground state.", "The gap in r²SCAN+rVV10 is typically 20 to 30% too narrow, by our tests.", "With spin–orbit coupling a gap in r²SCAN+rVV10 is usually too narrow, so it needn't be nearer the real one than the gap without."], "caution": "Some of these results are doubtful; see the notes after them.", "values": {"lines_allowed_by_symmetry": 15, "strongest_line_cm-1": 264, "strongest_line_percent_of_area": 25, "strongest_line_efficiency_1e-9_per_cm_per_sr": 980, "total_efficiency_1e-9_per_cm_per_sr": 3900, "lines": [{"frequency_cm-1": 124, "symmetry": "A″", "area_percent_of_strongest": 3, "kinetic_energy_and_motion": "W 68%, Se 17%"}, {"frequency_cm-1": 142, "symmetry": "A′", "area_percent_of_strongest": 3, "kinetic_energy_and_motion": "W 75%"}, {"frequency_cm-1": 164, "symmetry": "A′", "area_percent_of_strongest": 12, "kinetic_energy_and_motion": "W 83%"}, {"frequency_cm-1": 212, "symmetry": "A″", "area_percent_of_strongest": 6, "kinetic_energy_and_motion": "Se 66%, W 22%; stretches W–Se"}, {"frequency_cm-1": 220, "symmetry": "A′", "area_percent_of_strongest": 13, "kinetic_energy_and_motion": "Se 69%, W 18%; stretches W–Se"}, {"frequency_cm-1": 264, "symmetry": "A′", "area_percent_of_strongest": 100, "kinetic_energy_and_motion": "Se 69%, W 21%; stretches W–Se"}, {"frequency_cm-1": 309, "symmetry": "A″", "area_percent_of_strongest": "<1", "kinetic_energy_and_motion": "S 97%; stretches W–S"}, {"frequency_cm-1": 324, "symmetry": "A′", "area_percent_of_strongest": 25, "kinetic_energy_and_motion": "S 83%; stretches W–S"}, {"frequency_cm-1": 335, "symmetry": "A″", "area_percent_of_strongest": 3, "kinetic_energy_and_motion": "S 83%, W 16%; stretches W–S"}, {"frequency_cm-1": 350, "symmetry": "A″", "area_percent_of_strongest": 77, "kinetic_energy_and_motion": "S 76%, W 24%; stretches W–S"}, {"frequency_cm-1": 363, "symmetry": "A′", "area_percent_of_strongest": 19, "kinetic_energy_and_motion": "S 91%; stretches W–S"}, {"frequency_cm-1": 367, "symmetry": "A′", "area_percent_of_strongest": 42, "kinetic_energy_and_motion": "S 85%; stretches W–S"}, {"frequency_cm-1": 376, "symmetry": "A′", "area_percent_of_strongest": 4, "kinetic_energy_and_motion": "S 90%; stretches W–S"}, {"frequency_cm-1": 413, "symmetry": "A′", "area_percent_of_strongest": 54, "kinetic_energy_and_motion": "S 92%; stretches W–S"}, {"frequency_cm-1": 429, "symmetry": "A′", "area_percent_of_strongest": 38, "kinetic_energy_and_motion": "S 81%, W 18%; stretches W–S"}], "optical_modes_by_where_symmetry_allows_them": {"Raman and infrared": "10A′ + 5A″"}, "mean_electronic_permittivity": 10.97}, "structure": {"cell": {"a": 5.544, "b": 3.204, "c": 7.343, "beta": 120.31}, "sites": [["W", "1a", 0, 0, 0], ["W", "1b", 0.4943, 0.5, 0.9994], ["Se", "1a", 0.8442, 0, 0.2696], ["S", "1a", 0.5032, 0, 0.758], ["S", "1b", -0.0016, 0.5, 0.7539], ["S", "1b", 0.3274, 0.5, 0.2443]], "relaxed_in": "r²SCAN+rVV10", "starting_structure": "a calculated one from the Open Quantum Materials Database"}, "ground_state": {"method": "r²SCAN+rVV10", "program": "dft", "energy_above_hull_meV_per_atom": 3, "magnetic_order": "none"}, "notes_on_the_results": {"notes": ["The line at 350 cm⁻¹ is 77% as strong as the strongest, so the calculation's error could make them change places.", "In the vibration at 264 cm⁻¹, with the largest move of an atom taken as 0.1 Å, the first-order changes of length include −0.01 to +0.03 Å for W–S (2.40 to 2.41 Å long) and −0.09 to −0.08 Å for W–Se (2.53 Å long).", "With a least direct gap of only 1.76 eV in r²SCAN+rVV10, the Raman strengths are rough, and in our test a gap of 1.2 eV gave ZnO the wrong strongest line. They grow fast as a gap narrows, so any error in the gap shows in them, and a laser of 2.33 eV that is near the real gap, or above it, gives other strengths, by resonance.", "A separate calculation of its harmonic spectrum, by frozen waves, found no imaginary mode at its own wavevectors.", "The remaining notes are on the crystal's structure and ground state.", "The crystal's relaxation moved far from the starting structure."]}, "run_times": {"this_property": ["r²SCAN+rVV10 finite-difference Γ-point phonons with their ground state (6 atoms, 140 k-points): 40 s on 16 vCPUs (AMD EPYC).", "r²SCAN DFPT permittivity and Born charges with their ground state (6 atoms, 140 k-points, further k-points of its own for the field's response): 21 s on 16 vCPUs (AMD EPYC).", "r²SCAN DFPT Raman tensors and χ⁽²⁾ with their ground state (6 atoms, 112 k-points, 945-point k-mesh for the density and further k-points of its own for the field's response): 3.1 min on 16 vCPUs (AMD EPYC).", "Together these used 66 vCPU-minutes."]}}